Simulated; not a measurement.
{"material": "amorphous SiO₂/largely crystalline HfO₂ with an oxide layer of 75% Lu and 25% Sr", "family": "dipole layers between amorphous silica and largely crystalline hafnia", "design": {"dopant": "Lu", "codopant": "Sr", "share": 25}, "added_cations_1e14_per_cm2": {"Lu": 5.44, "Sr": 1.81}, "method": "Learned potentials made this structure. NEP89 quenched the two films, and PET-MAD relaxed them, and then, with every mass set to 25 u, melted the middle of the stack at 5000 K, held it at 3200 K for 4.5 ps, cooled it to 1400 K in 9 ps and then to 100 K, and relaxed it. r²SCAN at 500 eV (PAW, Γ point, dipole correction) then relaxed it for up to 12 steps, towards 0.12 eV/Å. Atoms tagged 0 stayed where the potentials put them, and those tagged 2 moved as one body. The undoped stacks' and crystalline oxides' values were calculated beforehand in the DFT code, with the same PAW files. A threshold shift is the vacuum step of a blank, which is the same stack with a layer of HfO₂, less this stack's.", "check_against_measurements": "This method missed its check: for six elements, differences between mean shifts were 0.32 V off, where 0.25 was allowed and predicting no change gives 0.44. That supports a large change's direction, and not its size. The other quantities are unchecked. No measured shift was compared for Lu. Measured with Sr alone, in other stacks: the most negative of five caps of unknown dose (Kirsch et al., Applied Physics Letters, 2008), whose shifts were 0.25 to 0.6 V in size (Sivasubramani et al., VLSI Symposium 2007).", "limits": "There is no silicon channel, gate metal or fixed charge, and the layer was put at the interface by hand. The potentials have no explicit long-range electrostatics. PET-MAD's energies favour large dipoles more than r²SCAN's do, so it probably exaggerates differences between layers. The slab's free faces can set its gap. The melt's height is fixed by an assumed volume for each oxide, which the added thickness mostly repeats.", "note": "This is one small glass. Its step scatters from glass to glass by 0.6 to 1.2 V, depending on the layer, so only the mean of many is a prediction. A state's shares are as the DFT code divides it among the atoms, and another division would give other shares.", "zero_of_the_shifts": "The blank only adds HfO₂ to HfO₂, which should shift nothing, yet its vacuum step lies 0.26 ± 0.05 V from that of the stack with no layer, for an unknown cause. So the zero of these shifts is unsure by about that much, and those from the blank were mostly more negative than the measured ones.", "threshold_shift_of_all_cells_V": {"mean": -0.418, "standard_error": 0.079, "cells": 126, "mean_from_the_stack_with_no_layer": -0.154}, "r2SCAN": {"vacuum_step_hafnia_less_silica_eV": -1.629, "slab_gap_eV": 4.546, "highest_filled_state_shares": {"O": 0.88, "Si": 0.0, "Hf": 0.03, "Lu": 0.08, "Sr": 0.0}, "lowest_empty_state_shares": {"O": 0.5, "Si": 0.02, "Hf": 0.38, "Lu": 0.08, "Sr": 0.03}, "threshold_shift_V": 0.109, "largest_force_left_eV_per_angstrom": 0.704, "dopants": {"Lu": {"effective_coordination_number": 5.09, "oxygen_bond_angstrom": 2.189, "share_of_its_oxygens_on_Si": 0.58, "share_of_its_oxygens_on_Hf": 0.5}, "Sr": {"effective_coordination_number": 5.63, "oxygen_bond_angstrom": 2.558, "share_of_its_oxygens_on_Si": 0.58, "share_of_its_oxygens_on_Hf": 0.42}}, "Si_O_Si_bridges": 41, "oxygens_on_one_Si": 14, "O_O_bonds": 0}, "structure_from_the_learned_potentials": {"cell_angstrom": [10.5, 10.5, 29.0], "elements": "O Si O Si O O O Si O O Si Si O O Si Si O Si O Si O O O O O O Si O O Si Si O Si O O O O O O O O O Si O Si Si Si Si O O O O O O O O Si Si O O O O Si Si O O Si O O O O Si O O Hf O Hf O O O O O O O Hf Hf O Hf O O O O O O O O O O O Hf O Hf O O O Hf Hf O Hf O Hf O O O O Hf O O O O O Hf Hf Hf O Hf O Hf O O O O O Hf Hf O Hf Hf Hf O Hf O Hf O O O Lu O O Lu O Lu O O Sr Lu Lu O O O O Lu Sr", "tags": "1001101011100111000101100011100111001000000110010111100010001011001111101211211111111112221221112222222121112221222121212221111122212112222111221111111111111111111", "positions_angstrom": [[2.262, 2.42, 12.495], [8.084, 5.656, 6.52], [2.458, 1.23, 7.716], [9.367, 3.588, 11.246], [4.167, 5.987, 9.798], [4.621, 7.228, 5.425], [2.309, 3.199, 9.799], [8.967, 0.831, 7.104], [6.046, 5.548, 11.536], [5.987, 8.411, 10.559], [1.946, 3.539, 11.346], [7.81, 8.662, 6.722], [7.625, 8.585, 8.355], [8.397, 6.488, 10.615], [2.379, 7.236, 12.331], [6.709, 9.309, 9.477], [8.011, 5.58, 8.148], [2.859, 3.557, 5.687], [8.404, 7.239, 6.193], [8.801, 0.386, 11.242], [5.014, 1.647, 7.163], [9.106, 1.982, 11.238], [9.262, 4.179, 9.761], [6.356, 9.006, 6.09], [0.539, 3.223, 7.885], [4.599, 8.04, 7.888], [5.318, 2.015, 11.228], [7.62, 6.951, 13.078], [6.252, 9.722, 13.696], [5.016, 5.669, 5.839], [3.93, 6.607, 8.315], [7.623, 10.432, 10.264], [1.247, 7.376, 9.222], [2.805, 4.874, 11.728], [9.648, 1.973, 6.156], [4.716, 5.544, 7.417], [6.473, 1.676, 12.364], [10.43, 6.488, 8.872], [6.643, 5.344, 5.755], [5.637, 10.237, 8.678], [2.336, 6.854, 8.072], [2.965, 3.714, 7.299], [6.07, 1.26, 8.31], [8.358, 4.424, 12.222], [4.441, 5.289, 11.252], [10.417, 3.417, 6.366], [4.815, 8.59, 6.359], [0.154, 9.659, 15.599], [9.85, 0.458, 8.399], [10.278, 8.673, 14.33], [8.456, 10.429, 12.763], [1.148, 8.689, 16.477], [1.668, 7.189, 10.814], [3.967, 4.629, 5.092], [7.546, 1.38, 7.663], [0.984, 8.976, 8.964], [7.094, 0.612, 13.419], [3.644, 0.997, 6.574], [3.87, 9.921, 6.144], [9.304, 4.615, 6.135], [4.722, 3.509, 11.501], [1.226, 3.705, 5.384], [9.061, 5.736, 9.344], [7.577, 5.871, 11.896], [8.76, 9.914, 6.317], [3.258, 1.998, 5.328], [0.396, 10.36, 9.464], [7.652, 1.277, 14.745], [5.898, 2.103, 9.698], [10.117, 10.034, 10.887], [0.393, 3.89, 11.69], [2.073, 2.758, 8.251], [0.09, 2.519, 18.033], [3.196, 9.219, 22.086], [8.317, 5.26, 17.099], [8.351, 7.945, 20.17], [1.444, 8.105, 22.372], [1.464, 7.857, 20.244], [2.833, 0.036, 18.07], [5.051, 0.071, 16.721], [7.321, 0.124, 18.55], [8.566, 5.511, 19.168], [4.867, 2.714, 20.273], [3.211, 8.04, 18.305], [3.118, 1.316, 19.779], [3.168, 6.545, 19.672], [4.9, 0.192, 19.758], [10.195, 0.192, 23.474], [8.444, 4.289, 23.9], [4.942, 4.289, 23.908], [1.546, 0.795, 10.029], [8.446, 1.483, 23.849], [1.447, 9.543, 23.898], [4.978, 7.909, 20.165], [0.012, 5.132, 16.868], [4.545, 2.517, 15.407], [10.194, 9.219, 22.085], [8.443, 9.541, 23.9], [4.944, 6.732, 23.851], [3.196, 5.439, 23.476], [10.192, 1.442, 21.89], [3.196, 0.188, 23.477], [1.441, 6.733, 23.843], [8.474, 2.287, 20.224], [1.44, 1.485, 23.847], [10.352, 1.512, 19.749], [10.155, 6.525, 19.808], [6.269, 2.651, 18.188], [6.695, 0.19, 23.477], [3.197, 3.969, 22.086], [8.443, 2.854, 22.374], [2.743, 8.882, 12.476], [6.69, 3.97, 22.087], [3.196, 1.442, 21.894], [4.945, 9.54, 23.904], [1.488, 3.978, 17.885], [6.689, 6.693, 21.895], [3.246, 2.63, 18.169], [6.692, 9.221, 22.084], [1.496, 0.132, 20.137], [10.194, 6.691, 21.89], [8.443, 8.105, 22.374], [6.693, 5.438, 23.478], [1.373, 9.172, 18.658], [3.293, 5.213, 18.019], [8.501, 9.07, 18.202], [1.278, 5.408, 19.486], [4.854, 9.356, 18.28], [1.447, 4.291, 23.9], [3.196, 6.692, 21.893], [4.948, 1.483, 23.853], [6.356, 5.414, 17.944], [8.446, 6.73, 23.844], [4.88, 4.07, 18.612], [6.593, 6.687, 19.643], [10.196, 3.967, 22.085], [4.944, 8.102, 22.375], [1.446, 2.853, 22.373], [10.195, 5.439, 23.473], [10.037, 10.285, 18.742], [6.62, 1.498, 19.77], [10.192, 7.768, 18.278], [4.944, 2.852, 22.377], [6.693, 1.444, 21.893], [4.916, 5.418, 20.071], [9.105, 9.691, 16.277], [6.297, 1.827, 16.248], [1.512, 2.694, 20.233], [8.682, 6.82, 15.818], [0.427, 6.854, 15.506], [0.935, 0.546, 15.362], [8.158, 8.407, 14.416], [4.02, 6.757, 12.301], [6.613, 8.111, 18.089], [9.916, 2.466, 15.599], [3.002, 1.386, 16.34], [4.954, 8.822, 12.227], [7.927, 3.622, 16.236], [4.357, 0.664, 11.471], [1.843, 3.297, 15.975], [1.67, 6.607, 13.664], [2.307, 0.424, 11.856], [3.266, 4.097, 14.175]]}, "structure_after_r2SCAN": {"cell_angstrom": [10.5, 10.5, 29.0], "elements": "O Si O Si O O O Si O O Si Si O O Si Si O Si O Si O O O O O O Si O O Si Si O Si O O O O O O O O O Si O Si Si Si Si O O O O O O O O Si Si O O O O Si Si O O Si O O O O Si O O Hf O Hf O O O O O O O Hf Hf O Hf O O O O O O O O O O O Hf O Hf O O O Hf Hf O Hf O Hf O O O O Hf O O O O O Hf Hf Hf O Hf O Hf O O O O O Hf Hf O Hf Hf Hf O Hf O Hf O O O Lu O O Lu O Lu O O Sr Lu Lu O O O O Lu Sr", "tags": "1001101011100111000101100011100111001000000110010111100010001011001111101211211111111112221221112222222121112221222121212221111122212112222111221111111111111111111", "positions_angstrom": [[2.552, 2.583, 12.554], [8.084, 5.656, 6.52], [2.458, 1.23, 7.716], [9.496, 3.615, 11.203], [4.247, 6.104, 9.812], [4.621, 7.228, 5.425], [2.277, 3.347, 9.809], [8.967, 0.831, 7.104], [5.97, 5.534, 11.81], [6.129, 8.538, 10.665], [2.128, 3.664, 11.428], [7.81, 8.662, 6.722], [7.625, 8.585, 8.355], [8.28, 6.418, 10.585], [2.352, 7.564, 12.226], [6.751, 9.356, 9.464], [8.011, 5.58, 8.148], [2.859, 3.557, 5.687], [8.404, 7.239, 6.193], [8.818, 0.466, 11.1], [5.014, 1.647, 7.163], [9.177, 2.033, 11.175], [9.413, 4.223, 9.742], [6.356, 9.006, 6.09], [0.539, 3.223, 7.885], [4.599, 8.04, 7.888], [5.119, 2.114, 11.041], [7.756, 6.827, 13.116], [6.11, 10.026, 13.583], [5.016, 5.669, 5.839], [3.93, 6.607, 8.315], [7.683, 10.561, 10.073], [1.239, 7.389, 9.19], [2.88, 5.073, 11.851], [9.648, 1.973, 6.156], [4.716, 5.544, 7.417], [6.259, 1.868, 12.184], [10.43, 6.488, 8.872], [6.643, 5.344, 5.755], [5.637, 10.237, 8.678], [2.336, 6.854, 8.072], [2.965, 3.714, 7.299], [6.07, 1.26, 8.31], [8.445, 4.39, 12.191], [4.447, 5.331, 11.215], [10.417, 3.417, 6.366], [4.815, 8.59, 6.359], [-0.035, 10.308, 14.574], [9.85, 0.458, 8.399], [10.141, 8.95, 13.69], [8.248, 10.538, 12.552], [1.138, 9.803, 15.611], [1.647, 7.243, 10.771], [3.967, 4.629, 5.092], [7.546, 1.38, 7.663], [0.984, 8.976, 8.964], [6.984, 0.891, 13.228], [3.644, 0.997, 6.574], [3.87, 9.921, 6.144], [9.304, 4.615, 6.135], [4.595, 3.634, 11.102], [1.226, 3.705, 5.384], [9.06, 5.751, 9.335], [7.567, 5.8, 11.926], [8.76, 9.914, 6.317], [3.258, 1.998, 5.328], [0.418, 10.383, 9.437], [7.73, 1.822, 14.26], [5.885, 2.158, 9.612], [10.128, 10.06, 10.873], [0.494, 3.849, 11.81], [2.073, 2.758, 8.251], [0.066, 3.262, 17.128], [3.207, 10.198, 21.176], [8.253, 5.848, 16.564], [8.369, 8.91, 19.214], [1.455, 9.084, 21.462], [1.483, 8.808, 19.338], [2.872, 1.009, 17.139], [5.081, 1.154, 15.82], [7.397, 1.21, 17.51], [8.445, 6.393, 18.597], [4.904, 3.626, 19.356], [3.212, 8.968, 17.354], [3.176, 2.194, 18.93], [3.182, 7.485, 18.769], [4.964, 1.122, 18.819], [10.206, 1.171, 22.564], [8.454, 5.268, 22.99], [4.953, 5.268, 22.998], [1.443, 0.964, 9.976], [8.457, 2.462, 22.939], [1.458, 10.522, 22.988], [4.933, 8.86, 19.289], [-0.068, 5.954, 16.617], [4.909, 4.076, 15.562], [10.205, 10.198, 21.175], [8.454, 10.52, 22.99], [4.955, 7.711, 22.941], [3.207, 6.418, 22.566], [10.202, 2.421, 20.98], [3.207, 1.167, 22.567], [1.452, 7.712, 22.933], [8.525, 3.196, 19.376], [1.451, 2.464, 22.937], [10.332, 2.346, 18.856], [10.203, 7.36, 18.904], [6.69, 3.91, 17.578], [6.706, 1.169, 22.567], [3.208, 4.948, 21.176], [8.454, 3.832, 21.464], [2.585, 9.198, 12.308], [6.701, 4.949, 21.177], [3.207, 2.421, 20.984], [4.956, 10.519, 22.994], [1.459, 4.728, 17.308], [6.7, 7.672, 20.985], [3.272, 3.554, 17.446], [6.703, 10.2, 21.174], [1.527, 1.059, 19.239], [10.205, 7.67, 20.98], [8.454, 9.084, 21.464], [6.704, 6.417, 22.568], [1.386, 10.127, 17.734], [3.23, 6.145, 17.008], [8.458, 9.965, 17.322], [1.404, 6.296, 18.824], [4.807, 10.333, 17.315], [1.458, 5.27, 22.99], [3.207, 7.671, 20.983], [4.959, 2.462, 22.943], [6.318, 6.451, 17.003], [8.457, 7.709, 22.934], [4.9, 4.956, 17.598], [6.555, 7.647, 18.745], [10.206, 4.946, 21.175], [4.955, 9.081, 21.466], [1.457, 3.832, 21.463], [10.206, 6.418, 22.564], [10.002, 11.086, 17.952], [6.682, 2.452, 18.922], [10.337, 8.611, 17.366], [4.954, 3.831, 21.467], [6.704, 2.423, 20.983], [4.884, 6.337, 19.074], [9.038, 10.34, 15.419], [6.691, 2.807, 15.742], [1.478, 3.636, 19.275], [8.608, 7.562, 15.626], [0.356, 7.659, 15.322], [0.497, 1.094, 13.781], [8.009, 8.661, 13.921], [3.982, 7.145, 12.257], [6.523, 9.148, 17.228], [10.139, 3.379, 14.437], [3.341, 2.528, 15.536], [4.774, 9.306, 12.008], [8.162, 4.354, 15.342], [4.151, 0.8, 11.301], [1.883, 4.16, 15.324], [1.668, 7.039, 13.61], [1.884, 0.671, 11.96], [3.585, 5.757, 14.461]]}, "run_times": ["melt and quench of 2 cells with the learned potential PET-MAD, 64 runs (163 atoms): 2,035 to 5,457 s each on 4 vCPUs (AMD EPYC, Intel Xeon).", "r²SCAN relaxation, 127 runs (163 atoms): 138 to 1,285 s each on 16 vCPUs (AMD EPYC, Intel Xeon).", "HSE06 single point, 4 runs (163 atoms): 678 to 1,212 s each on 16 vCPUs (Intel Xeon)."]}